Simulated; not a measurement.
{"formula": "Cu14ZnAs", "space_group": "Amm2", "property": "Bader charges", "method": {"name": "r²SCAN, with Bader's analysis of the density", "program": "our DFT code", "known_error": "In our tests on over 100 crystals, our DFT code's and VASP's mean charges of an element differed by 0.01 e in the median, and by about 0.3 e at most, in perchlorates, where our DFT code's match a calculation with all the electrons."}, "notes": ["Sites are numbered by element in the order of the structure's list, and are given only where an element's atoms differ by 0.05 e or more.", "A Bader charge is not an oxidation state: in a salt it's usually smaller, and in an alloy it also counts how the atoms share the space.", "Our own script averages the atoms' charges, and gives any maximum of the density on a bond between two like atoms of a non-metal or metalloid to those atoms.", "Electrons between the atoms, as in an electride, count as an atom's unless the density has a maximum there."], "structure": {"cell": {"a": 8.339, "b": 5.183, "c": 8.816}, "sites": [["Cu", "2a", 0, 0, 0], ["Cu", "2a", 0, 0, 0.4993], ["Cu", "4c", 0.245, 0, 0.6688], ["Cu", "4c", 0.2456, 0, 0.1677], ["Cu", "4d", 0, 0.2499, 0.2495], ["Cu", "4e", 0.5, 0.2494, 0.588], ["Cu", "8f", 0.2443, 0.2474, 0.9204], ["Zn", "2b", 0.5, 0, 0.8371], ["As", "2b", 0.5, 0, 0.339]], "relaxed_in": "r²SCAN", "starting_structure": "a calculated one from the Alexandria database"}, "values": {"mean_charges_e": {"Cu": 0.01, "Zn": 0.29, "As": -0.41}, "charges_of_unlike_sites_e": {"Cu1": 0.02, "Cu2": -0.01, "Cu3": -0.04, "Cu4": 0.03, "Cu5": 0.0, "Cu6": 0.03, "Cu7": 0.01}, "mean_basin_volumes_Å3": {"Cu": 11.7, "Zn": 11.4, "As": 16.0}}, "ground_state": {"method": "r²SCAN", "program": "our DFT code", "energy_above_hull_meV_per_atom": 50, "magnetic_order": "none"}, "run_times": {"this_property": ["Our DFT code, r²SCAN single point with Bader charges (16 atoms, 1,152 k-points): 2.2 min on 16 vCPUs (Intel Xeon)."]}}